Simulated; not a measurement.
{"material": "amorphous Si₆₂Al₃₁B₇ oxide", "family": "silicate glasses and oxynitrides", "design": {"base": "Si", "second": "B", "second_percent": 7, "third": "Al", "third_percent": 31, "fourth": null, "fourth_percent": 0, "nitrogen": 0}, "nominal_atomic_percent": {"Al": 11.03, "B": 2.49, "O": 64.41, "Si": 22.06}, "method": "One cell of this glass, which learned potentials quenched from the melt and DFT then relaxed. One cell's values scatter about the glass's. Springs kept the hot anions from pairing. So fast a quench leaves more disorder than a real glass has, and the composition may really crystallise or unmix. VASP then calculated the cells in r²SCAN+rVV10 at one k-point, without spin. A learned potential proposes how the ions follow a strain or a field, and directions in which it slides are pinned. That can leave one cell's modulus a fifth too high. The moduli are Voigt's averages, an upper bound. Neighbours are counted within 1.32 times the cation's usual distance to its three nearest anions, and their means are over the cations. The mean bond length averages each kind of bond's median. The formation energy is from the elements' crystals and molecules, with no correction. The electrons' responses are plain r²SCAN's. The spectrum is of independent electrons on a finer mesh, with the empty bands raised by HSE06's shift. Tauc's line is fitted where α is 30,000 to 200,000 per cm, and no gap is given where it ends well below the cells' lowest transitions. The index is at 633 nm, from ε∞ in a finite field, with that spectrum's dispersion.", "check_against_measurements": {"summary": "Against measurements on dense films and bulk glasses of oxides and oxynitrides, this method's mean error, and its root-mean-square error in a change, were: density 1% low and 5% (45 cases); Young's modulus 18% low and 21% (29 cases); index 1% high and 3% (34 cases); dielectric constant κ 3% low and 37% (76 cases); Tauc gap 13% low and 23% (31 cases, and 1 with no value). Over amorphous materials of all sorts, they were 1% high and 2% for 50 bond lengths, and 1% high and 13% for 53 coordination numbers. No formation energy or thermal conductivity was compared.", "properties": {"density": {"bar": "met", "least_change_taken_as_resolved": "12%"}, "Young's modulus": {"bar": "missed, with an error in a change of 21% (23% among films), against a bar of 11% and 64% for predicting no change", "least_change_taken_as_resolved": "26%"}, "refractive index": {"bar": "missed, with an error in a change of 4.1% among films, against a bar of 3.5% and 19% for predicting no change", "least_change_taken_as_resolved": "7%"}, "dielectric constant κ": {"bar": "missed, with an error in a change of 37% (45% among films), against a bar of 15% and 90% for predicting no change", "least_change_taken_as_resolved": "57%"}, "Tauc gap": {"bar": "missed, with an error in a change of 23%, against a bar of 9% and 39% for predicting no change", "least_change_taken_as_resolved": "26%"}, "mean bond length": {"bar": "missed, with an error in a change of 2.7% among films, against a bar of 2% and 22% for predicting no change", "least_change_taken_as_resolved": "4%"}, "mean coordination number": {"bar": "missed, with an error in a change of 13% (15% among films), against a bar of 10% and 69% for predicting no change", "least_change_taken_as_resolved": "17%"}}}, "atoms_in_the_cell": {"Al": 11, "B": 3, "O": 65, "Si": 22}, "density_g_per_cm3": 2.278, "youngs_modulus_gpa": 59.878, "mean_coordination": 3.889, "mean_bond_length_angstrom": 1.64, "formation_energy_ev_per_atom": -2.98, "static_dielectric_constant": 4.341, "refractive_index": 1.491, "tauc_gap_ev": 6.723, "bulk_modulus_gpa": 41.032, "shear_modulus_gpa": 23.822, "electronic_dielectric_constant": 2.199, "hse06_gap_between_levels_at_gamma_ev": 6.183, "failures": [], "structure_from_the_learned_potential": {"cubic_cell_side_angstrom": 11.322, "positions_angstrom": {"Al": [[4.291, 6.127, 9.24], [8.032, 2.672, 4.195], [2.591, 8.312, 7.727], [7.681, 0.348, 11.274], [2.594, 10.24, 10.5], [6.546, 7.634, 10.685], [0.748, 9.048, 0.691], [2.602, 1.892, 0.467], [2.762, 10.677, 2.398], [5.993, 9.988, 5.973], [8.378, 0.816, 6.564]], "B": [[5.205, 10.366, 3.451], [9.689, 7.256, 5.881], [9.018, 7.537, 9.759]], "O": [[1.72, 5.257, 6.692], [1.418, 7.552, 8.728], [7.722, 3.937, 10.105], [9.542, 3.413, 3.49], [1.161, 2.467, 11.106], [1.174, 5.046, 10.719], [9.579, 8.528, 6.351], [0.409, 1.864, 4.035], [8.602, 6.61, 5.381], [0.092, 9.577, 7.951], [1.021, 7.425, 0.333], [8.779, 8.186, 2.21], [7.635, 4.872, 7.63], [4.799, 10.298, 4.744], [10.908, 6.614, 5.923], [7.21, 3.759, 5.144], [6.557, 10.157, 3.164], [10.361, 3.549, 9.978], [4.449, 10.683, 2.4], [4.973, 1.859, 9.02], [6.775, 6.99, 3.544], [6.066, 5.949, 5.862], [5.5, 3.586, 7.096], [8.588, 5.61, 2.318], [8.685, 1.546, 10.622], [2.753, 2.821, 6.751], [3.1, 1.802, 4.404], [5.573, 9.976, 7.676], [2.276, 0.195, 6.238], [9.096, 10.556, 3.386], [9.297, 1.929, 5.376], [9.173, 3.47, 0.965], [7.188, 1.601, 7.513], [2.361, 5.757, 1.666], [10.299, 7.985, 9.788], [1.977, 3.499, 2.722], [3.292, 0.521, 10.697], [1.988, 10.265, 3.842], [4.229, 7.604, 8.127], [10.832, 9.694, 1.625], [7.377, 11.167, 5.428], [7.466, 1.359, 3.285], [6.138, 6.107, 9.595], [0.093, 10.253, 5.505], [2.322, 9.849, 0.92], [6.014, 0.569, 11.049], [2.195, 1.086, 2.054], [3.556, 4.806, 8.451], [4.751, 1.185, 6.476], [2.334, 8.895, 6.157], [3.435, 6.509, 10.693], [11.093, 3.957, 5.564], [9.486, 11.051, 7.202], [3.245, 9.672, 8.946], [7.992, 8.335, 10.037], [6.731, 8.469, 5.758], [8.382, 10.452, 0.865], [11.168, 4.899, 2.083], [1.221, 3.499, 8.63], [6.764, 7.001, 0.929], [5.369, 8.81, 10.197], [1.265, 5.627, 4.136], [4.189, 2.582, 0.202], [8.824, 6.197, 9.504], [0.88, 9.703, 10.308]], "Si": [[0.575, 5.397, 5.585], [7.648, 11.144, 3.776], [1.904, 2.044, 3.376], [5.642, 2.036, 7.558], [1.725, 10.194, 5.412], [7.024, 7.063, 5.141], [9.641, 4.446, 2.128], [2.364, 4.105, 7.665], [10.56, 2.744, 4.694], [3.22, 1.471, 6.005], [9.28, 9.711, 1.981], [7.693, 6.992, 2.22], [8.996, 3.105, 10.705], [4.761, 1.42, 10.554], [6.606, 4.534, 6.408], [7.549, 5.256, 9.188], [4.806, 9.089, 8.738], [2.041, 6.215, 0.113], [10.432, 9.866, 6.716], [1.373, 5.005, 2.652], [0.655, 3.646, 10.132], [0.305, 8.606, 9.196]]}}, "structure_relaxed_by_dft": {"cubic_cell_side_angstrom": 11.314, "positions_angstrom": {"Al": [[4.294, 6.115, 9.226], [8.022, 2.671, 4.186], [2.581, 8.286, 7.715], [7.67, 0.336, 11.27], [2.585, 10.246, 10.475], [6.529, 7.637, 10.686], [0.755, 9.055, 0.687], [2.603, 1.893, 0.461], [2.762, 10.673, 2.387], [5.991, 9.996, 5.986], [8.38, 0.818, 6.561]], "B": [[5.2, 10.358, 3.454], [9.676, 7.249, 5.887], [8.999, 7.549, 9.754]], "O": [[1.732, 5.251, 6.683], [1.411, 7.536, 8.728], [7.707, 3.94, 10.104], [9.542, 3.396, 3.477], [1.163, 2.487, 11.111], [1.152, 5.061, 10.696], [9.568, 8.523, 6.358], [0.416, 1.841, 4.036], [8.583, 6.604, 5.39], [0.107, 9.563, 7.937], [1.026, 7.432, 0.331], [8.784, 8.184, 2.227], [7.618, 4.868, 7.626], [4.796, 10.293, 4.751], [10.895, 6.604, 5.934], [7.222, 3.774, 5.135], [6.558, 10.136, 3.168], [10.345, 3.543, 9.961], [4.449, 10.685, 2.397], [4.971, 1.867, 9.012], [6.769, 7.002, 3.548], [6.046, 5.953, 5.864], [5.49, 3.576, 7.069], [8.594, 5.61, 2.341], [8.661, 1.541, 10.617], [2.746, 2.8, 6.743], [3.112, 1.776, 4.396], [5.572, 9.979, 7.691], [2.276, 0.177, 6.236], [9.097, 10.55, 3.401], [9.29, 1.927, 5.372], [9.164, 3.477, 0.959], [7.19, 1.603, 7.509], [2.362, 5.747, 1.652], [10.279, 8.006, 9.792], [1.978, 3.505, 2.756], [3.286, 0.528, 10.668], [1.994, 10.25, 3.829], [4.226, 7.595, 8.116], [10.833, 9.692, 1.628], [7.373, 11.16, 5.433], [7.454, 1.353, 3.284], [6.13, 6.11, 9.585], [0.094, 10.235, 5.489], [2.332, 9.852, 0.902], [6.005, 0.546, 11.033], [2.2, 1.088, 2.044], [3.568, 4.785, 8.444], [4.755, 1.167, 6.476], [2.328, 8.868, 6.144], [3.434, 6.5, 10.676], [11.101, 3.957, 5.533], [9.493, 11.049, 7.194], [3.228, 9.656, 8.928], [7.963, 8.346, 10.019], [6.725, 8.475, 5.772], [8.383, 10.449, 0.878], [11.168, 4.887, 2.082], [1.225, 3.493, 8.623], [6.786, 6.992, 0.925], [5.337, 8.799, 10.205], [1.262, 5.661, 4.129], [4.194, 2.578, 0.21], [8.812, 6.204, 9.499], [0.881, 9.699, 10.296]], "Si": [[0.582, 5.404, 5.58], [7.642, 11.132, 3.779], [1.912, 2.036, 3.374], [5.642, 2.033, 7.549], [1.726, 10.173, 5.4], [7.009, 7.068, 5.147], [9.638, 4.442, 2.128], [2.371, 4.091, 7.654], [10.558, 2.731, 4.685], [3.224, 1.454, 5.999], [9.282, 9.707, 1.995], [7.697, 6.988, 2.232], [8.981, 3.102, 10.696], [4.761, 1.419, 10.544], [6.597, 4.536, 6.395], [7.541, 5.258, 9.183], [4.796, 9.08, 8.736], [2.036, 6.213, 0.104], [10.43, 9.857, 6.707], [1.378, 5.01, 2.657], [0.647, 3.649, 10.12], [0.3, 8.597, 9.191]]}}, "run_times": ["melt and quench on the learned potential PET-MAD-S 1.6 (with VASP's single points, to correct its pressure), 6 runs (96 to 104 atoms): 4,529 to 4,949 s each on 4 vCPUs (AMD EPYC).", "r²SCAN+rVV10 relaxation in VASP, 6 runs (96 to 104 atoms): 192 to 490 s each on 16 vCPUs (AMD EPYC, Intel Xeon).", "r²SCAN response to a field in VASP, 4 runs (96 to 104 atoms): 673 to 1,254 s each on 16 vCPUs (AMD EPYC, Intel Xeon).", "r²SCAN response to a field in VASP (again, by damped steps, as the Born charges had missed their sum rule), 2 runs (101 to 104 atoms): 1,328 to 2,919 s each on 16 vCPUs (AMD EPYC).", "r²SCAN+rVV10 force constants in VASP, 4 runs (96 to 104 atoms): 456 to 947 s each on 16 vCPUs (AMD EPYC).", "r²SCAN+rVV10 elastic constants in VASP, 6 runs (96 to 104 atoms): 837 to 1,249 s each on 16 vCPUs (AMD EPYC).", "HSE06 levels in VASP, 4 runs (96 to 104 atoms): 122 to 158 s each on 16 vCPUs (AMD EPYC, Intel Xeon).", "r²SCAN optical spectrum in VASP, 4 runs (96 to 104 atoms): 316 to 712 s each on 16 vCPUs (AMD EPYC, Intel Xeon)."]}